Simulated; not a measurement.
{"formula": "Bi6Ti3WO18", "space_group": "P1", "property": "orbital make-up of the electronic states", "method": {"name": "r²SCAN, with Löwdin's projections of the states", "program": "our DFT code", "known_error": "In our tests on 61 crystals, our DFT code and VASP agreed within 0.05 eV on a centre and 1 point on a share nine times in ten, but another choice of orbitals often changes a share by 10 to 60% of itself, and typically moves a centre by 0.1 eV, or by 0.3 for an early metal's d and 0.7 for a metal's p."}, "notes": ["Our DFT code projects the states on free atoms' orbitals, made orthogonal by Löwdin's method, and our own script averages over energy, so counts and shares are approximate.", "A shell's centre is the mean energy of the middle 80% of its filled states, over all its element's atoms, and its marks are the means around their 10% and 90% points. Its count includes its share of the bonds, so a formally empty shell has one too.", "What a shell has below the lowest energy that is counted, as in the 2s bands of N, O and F, is left out, so its count can be short.", "Energies are from the valence-band top, and states are counted down to −12 eV, or −17 for Bi 6s. A shell may have gaps between its marks, so its centre is a mean and needn't be a level. Weight in a distant band can pull a mark far out, and the centre too.", "The shares of the highest filled and the lowest empty state are means over any states that are degenerate with them. Those within 0.3 eV can differ, since a flatter band nearby can outweigh that state.", "The rest of the states lies in shells that aren't named, such as most elements' outer s, or in no orbital, as between the atoms. Most metals' empty p shells aren't projected on, so their neighbours' counts and shares take in part of that weight.", "These states are calculated without spin–orbit coupling, which would split Bi 6p and W 5d."], "values": {"filled_shells": {"Bi 6s": {"electrons_per_atom": 1.8, "centre_eV": -8.0, "lower_mark_eV": -9.9, "upper_mark_eV": -0.9}, "Bi 6p": {"electrons_per_atom": 1.3, "centre_eV": -3.52, "lower_mark_eV": -5.2, "upper_mark_eV": -1.2}, "Ti 3d": {"electrons_per_atom": 2.0, "centre_eV": -3.07, "lower_mark_eV": -4.9, "upper_mark_eV": -1.3}, "W 5d": {"electrons_per_atom": 3.0, "centre_eV": -4.62, "lower_mark_eV": -5.6, "upper_mark_eV": -2.5}, "O 2p": {"electrons_per_atom": 4.9, "centre_eV": -2.51, "lower_mark_eV": -5.1, "upper_mark_eV": -0.7}}, "shares_within_0.3_eV_of_the_valence_band_top_percent": {"O 2p": 80, "Bi 6s": 12, "Bi 6p": 3, "Ti 3d": 2, "the rest": 2}, "shares_within_0.3_eV_of_the_conduction_band_bottom_percent": {"Ti 3d": 43, "W 5d": 37, "O 2p": 15, "Bi 6p": 3, "the rest": 2}, "shares_of_the_highest_filled_state_percent": {"O 2p": 86, "Bi 6s": 8, "Bi 6p": 2, "Ti 3d": 1, "the rest": 3}, "shares_of_the_lowest_empty_state_percent": {"Ti 3d": 42, "W 5d": 39, "O 2p": 15, "Bi 6p": 2, "the rest": 1}}, "structure": {"cell": {"a": 5.373, "b": 5.421, "c": 12.895, "alpha": 89.83, "beta": 78.21, "gamma": 90}, "sites": [["Bi", "1a", 0, 0, 0], ["Bi", "1a", 0.0567, 0.4991, 0.7978], ["Bi", "1a", 0.3122, 0.501, 0.387], ["Bi", "1a", 0.4601, 0.4882, 1.0023], ["Bi", "1a", 0.5986, -0.0168, 0.7968], ["Bi", "1a", 0.7931, 0.9954, 0.3849], ["Ti", "1a", 0.3756, 0.0513, 0.2213], ["Ti", "1a", 0.705, 0.5384, 0.5743], ["Ti", "1a", 0.8837, 0.5477, 0.222], ["W", "1a", 0.2075, 0.0495, 0.575], ["O", "1a", 0.0083, 0.8006, 0.5386], ["O", "1a", 0.0698, 0.0593, 0.7163], ["O", "1a", 0.0792, 0.287, 0.267], ["O", "1a", 0.1332, 0.7889, 0.2675], ["O", "1a", 0.2731, 0.2633, 0.9012], ["O", "1a", 0.2907, 0.7648, 0.9002], ["O", "1a", 0.3545, 0.0924, 0.4117], ["O", "1a", 0.3978, 0.0603, 0.0836], ["O", "1a", 0.4063, 0.3552, 0.5812], ["O", "1a", 0.4865, 0.8639, 0.5806], ["O", "1a", 0.5734, 0.3615, 0.239], ["O", "1a", 0.6662, 0.8619, 0.2383], ["O", "1a", 0.699, 0.5808, 0.7154], ["O", "1a", 0.7143, 0.5926, 0.411], ["O", "1a", 0.7762, 0.2651, 0.8999], ["O", "1a", 0.7934, 0.7679, 0.9001], ["O", "1a", 0.946, 0.2905, 0.5419], ["O", "1a", 0.9983, 0.5491, 0.0844]], "relaxed_in": "r²SCAN", "starting_structure": "a calculated one from the Materials Project"}, "ground_state": {"method": "r²SCAN", "program": "our DFT code", "energy_above_hull_meV_per_atom": 0, "magnetic_order": "none"}, "notes_on_the_results": {"notes": ["The remaining notes are on the crystal's structure and ground state.", "Without spin–orbit coupling, a wide gap in r²SCAN of an oxide of Bi is typically within about 10% of the measured edge of absorption."]}, "run_times": {"this_property": ["Our DFT code, r²SCAN single point with density of states (28 atoms, 75 k-points, 550-point k-mesh for the density of states): 3.1 min on 16 vCPUs (AMD EPYC)."]}}